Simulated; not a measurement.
{"formula": "Y2Zn3Si", "space_group": "Pmm2", "property": "relaxed structure and formation energy", "method": {"name": "r²SCAN", "program": "dft", "known_error": "On alloys and other crystals with few anions or none in our tests, it missed measured formation enthalpies by 0.05 eV per atom and volumes by 1.5% on average. Its competing phases and elements may have used any of our builds. Put on one zero, their energies agreed within 0.13 meV per atom in nine of ten, but about one magnetic run in fifty ended in another state."}, "notes": ["A learned potential took the relaxation's first steps, and DFT finished it. No distortion of lower symmetry was looked for, except any that an order of spins or orbitals brings, so the crystal may be unstable against one.", "The hull is built from a list of measured and predicted phases of these elements, in the same method. Most of those were relaxed by a learned potential and then loosely by DFT, which in a few left the potential's cell as it was.", "In our tests the cohesive energies of 22 transition metals missed by 0.4 eV per atom on average, and a compound carries its elements' errors in proportion.", "The states at the Fermi level are averaged over about 0.1 eV.", "A label such as Y1 counts that element's sites, in the structure's order.", "The formation energy is relative to hcp Y (ferromagnetic in r²SCAN, unlike the real metal; the moments lower that metal by about 40 meV per Y atom), hcp Zn and diamond Si.", "Our list of phases has no other structure of this formula, so none was compared."], "values": {"formation_energy_eV_per_atom": -0.562, "energy_above_hull_meV_per_atom": 28, "cohesive_energy_eV_per_atom": 3.45, "band_gap_eV": 0.0, "states_at_fermi_level_per_eV_per_atom": 0.53, "unenhanced_sommerfeld_coefficient_mJ_per_K2_per_mol_of_atoms": 1.25, "density_g_per_cm3": 5.57, "volume_Å3_per_atom": 19.98, "magnetic_order": "none", "dimensions_of_bonding": 3, "is_polar": true, "nearest_neighbours_Å": {"Zn–Si": 2.42, "Zn–Zn": 2.42, "Y–Si": 3.07, "Y–Zn": 3.07}, "neighbours": {"Y1": "4 Si at 3.07 Å and 8 Zn (2 at 3.07, 4 at 3.14 and 2 at 3.21 Å)", "Y2": "10 Zn (4 at 3.07, 4 at 3.15 and 2 at 3.22 Å) and 2 Si at 3.09 Å", "Zn1": "2 Si at 2.43 Å, 1 Zn at 2.45 Å and 6 Y at 3.07 Å", "Zn2": "3 Zn (2 at 2.42 and 1 at 2.45 Å) and 6 Y (4 at 3.15 and 2 at 3.21 Å)", "Zn3": "1 Si at 2.42 Å, 2 Zn at 2.42 Å and 6 Y (4 at 3.14 and 2 at 3.22 Å)", "Si": "3 Zn (1 at 2.42 and 2 at 2.43 Å) and 6 Y (4 at 3.07 and 2 at 3.09 Å)"}, "shortest_distances_of_other_pairs_Å": {"Y–Y": 3.92, "Si–Si": 3.92}, "lowest_mixture_of_other_formulas": [{"formula": "YZn2", "space_group": "Imma", "share_of_atoms": 0.5, "formation_energy_eV_per_atom": -0.453, "structure_is_by_analogy": true}, {"formula": "YZnSi", "space_group": "P6_3/mmc", "share_of_atoms": 0.5, "formation_energy_eV_per_atom": -0.727, "structure_is_by_analogy": true}], "energy_above_that_mixture_meV_per_atom": 28}, "structure": {"cell": {"a": 3.92, "b": 4.158, "c": 7.355}, "sites": [["Y", "1a", 0, 0, 0], ["Y", "1b", 0, 0.5, 0.4756], ["Zn", "1c", 0.5, 0, 0.3214], ["Zn", "1c", 0.5, 0, 0.6544], ["Zn", "1d", 0.5, 0.5, 0.8224], ["Si", "1d", 0.5, 0.5, 0.151]], "relaxed_in": "r²SCAN", "before_relaxation": {"source": "a calculated one from the Alexandria database", "space_group": "Pmm2", "cell": {"a": 3.87, "b": 4.214, "c": 7.464}, "sites": [["Y", "1a", 0, 0, 0], ["Y", "1b", 0, 0.5, 0.4683], ["Zn", "1c", 0.5, 0, 0.3188], ["Zn", "1c", 0.5, 0, 0.6525], ["Zn", "1d", 0.5, 0.5, 0.8202], ["Si", "1d", 0.5, 0.5, 0.1487]]}}, "notes_on_the_results": {"notes": ["The relaxed crystal is itself among the listed phases, one from Alexandria.", "No lower state came from starting with parallel or opposed spins."]}, "run_times": {"relaxation_and_ground_state": ["The learned potential PET-MAD, first guess at the structure, which DFT may not use (6 atoms): 16 s on 4 vCPUs (AMD EPYC).", "r²SCAN single point, 12 runs: from 9 s (6 atoms, 288 k-points, light settings) to 57 s (12 atoms, 144 k-points, spin-polarised, light settings) on 4 vCPUs (Intel Xeon), summing to 4.8 min.", "r²SCAN single point (12 atoms, 147 k-points, spin-polarised, light settings): 20 s on 16 vCPUs (Intel Xeon).", "r²SCAN relaxation (6 atoms, 320 k-points, 5 steps): 28 s on 4 vCPUs (Intel Xeon).", "r²SCAN relaxation (6 atoms, 720 k-points, 5 steps): 8 s on 16 vCPUs (AMD EPYC).", "r²SCAN single point with band energies (6 atoms, 392 k-points, bands at 304 k-points): 7 s on 16 vCPUs (AMD EPYC).", "Together these used 31 vCPU-minutes."]}}